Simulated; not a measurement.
{"formula": "ScZrZnIn", "space_group": "Pmmm", "property": "magnetic moments under pressure", "method": {"name": "r²SCAN, from cells of slightly less and more volume with the shape and atoms relaxed, at 0 K", "program": "dft", "known_error": "In our tests of r²SCAN on three strongly magnetic metals, the net moment's fall with pressure was within 12% of the measured one in two of them, but three times too small in YFe₂, and in 29 crystals whose d ln m/d ln V was 1 or more, another meta-GGA found no magnetic order in half, and typically differed by a factor of two in the rest."}, "notes": ["The remaining notes are on the crystal's structure and ground state.", "r²SCAN can give a metal moments that are too large, or that the real one lacks, and can choose the wrong order."], "caution": "The crystal's structure or ground state is in some doubt; see the notes after the results.", "structure": {"cell": {"a": 4.19, "b": 4.405, "c": 4.411}, "sites": [["Sc", "1a", 0, 0, 0], ["Zr", "1g", 0, 0.5, 0.5], ["Zn", "1f", 0.5, 0.5, 0], ["In", "1d", 0.5, 0, 0.5]], "relaxed_in": "r²SCAN", "starting_structure": "a calculated one from the Alexandria database"}, "values": {"log_moment_slope_with_log_volume": 0.45, "hydrostatic_bulk_modulus_GPa": 87.3}, "ground_state": {"method": "r²SCAN", "program": "dft", "energy_above_hull_meV_per_atom": 48, "magnetic_order": "antiferromagnetic", "kind_of_order_is_decided_in_this_method": false}, "notes_on_the_results": {"notes": ["With 2% less and more volume (steps of 0.02 in ln V), and the shape and atoms relaxed, in the same magnetic order, the pressure changes by +1.82 and −1.67 GPa, which is a bulk modulus of 87.3 GPa. Each 1% of volume changes a by 0.26%, b by 0.34% and c by 0.39%.", "The integral of the spin density's size, which is 0.34 μB per atom, changes by −0.86% when squeezed and by +0.94% when stretched, so d ln m/d ln V is 0.45.", "The remaining notes are on the crystal's structure and ground state.", "The magnetic order is undecided, since the lowest states are too close to rank with confidence."]}, "run_times": {"this_property": ["r²SCAN relaxation in a fixed cell, 8 runs (8 atoms, 512 k-points, spin-polarised, 1 step): 11 to 26 s each on 16 vCPUs, summing to 2.0 min."]}}